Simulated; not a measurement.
{"formula": "C16H11FeNO5S2", "space_group": "P-1", "property": "electric field gradients and quadrupole couplings", "method": {"name": "r²SCAN+rVV10", "program": "dft", "known_error": "In our tests on 74 crystals, 83 quadrupole couplings of various elements lay typically 10% from the measured ones, and within 25% four times in five, though small ones can be far off."}, "notes": ["The gradients are for atoms at rest. Vzz is the tensor's principal value of largest size. A coupling is the size of eQVzz/h, for the isotope's tabulated quadrupole moment Q (Stone, IAEA, INDC(NDS)-0833, 2021). A site's number counts its element's sites in the structure's order.", "Our tests had no ²H, and no ¹⁴N in a molecule. Where water or a CH₃, NH₃ or NH₄ group turns, a measured coupling is an average, and can be far smaller.", "The remaining notes are on the crystal's structure and ground state.", "In a crystal of molecules, the gap in r²SCAN+rVV10 was typically 35 to 45% narrower than by G₀W₀ in our tests."], "caution": "Some of these results are doubtful; see the notes after them.", "values": {"sites": {"N": {"Vzz_1e21_V_per_m2": -9.39, "asymmetry": 0.21, "Vzz_axis": "at 58° to its shortest bond (to C)", "isotope": "14N", "quadrupole_coupling_size_MHz": 4.64, "highest_NQR_line_MHz": 3.72}, "H1": {"Vzz_1e21_V_per_m2": 2.71, "asymmetry": 0.07, "isotope": "2H", "quadrupole_coupling_size_MHz": 0.187, "highest_NQR_line_MHz": 0.144}, "H2": {"Vzz_1e21_V_per_m2": 2.97, "asymmetry": 0.07, "isotope": "2H", "quadrupole_coupling_size_MHz": 0.205, "highest_NQR_line_MHz": 0.157}, "H3": {"Vzz_1e21_V_per_m2": 2.78, "asymmetry": 0.07, "isotope": "2H", "quadrupole_coupling_size_MHz": 0.192, "highest_NQR_line_MHz": 0.148}, "H4": {"Vzz_1e21_V_per_m2": 2.79, "asymmetry": 0.06, "isotope": "2H", "quadrupole_coupling_size_MHz": 0.193, "highest_NQR_line_MHz": 0.148}, "H5": {"Vzz_1e21_V_per_m2": 2.78, "asymmetry": 0.07, "isotope": "2H", "quadrupole_coupling_size_MHz": 0.192, "highest_NQR_line_MHz": 0.147}, "H6": {"Vzz_1e21_V_per_m2": 2.75, "asymmetry": 0.03, "isotope": "2H", "quadrupole_coupling_size_MHz": 0.19, "highest_NQR_line_MHz": 0.144}, "H7": {"Vzz_1e21_V_per_m2": 2.84, "asymmetry": 0.04, "isotope": "2H", "quadrupole_coupling_size_MHz": 0.196, "highest_NQR_line_MHz": 0.149}, "H8": {"Vzz_1e21_V_per_m2": 2.78, "asymmetry": 0.03, "isotope": "2H", "quadrupole_coupling_size_MHz": 0.192, "highest_NQR_line_MHz": 0.145}, "H9": {"Vzz_1e21_V_per_m2": 2.87, "asymmetry": 0.12, "isotope": "2H", "quadrupole_coupling_size_MHz": 0.198, "highest_NQR_line_MHz": 0.154}, "H10": {"Vzz_1e21_V_per_m2": 2.74, "asymmetry": 0.02, "isotope": "2H", "quadrupole_coupling_size_MHz": 0.189, "highest_NQR_line_MHz": 0.143}, "H11": {"Vzz_1e21_V_per_m2": 2.66, "asymmetry": 0.02, "isotope": "2H", "quadrupole_coupling_size_MHz": 0.184, "highest_NQR_line_MHz": 0.139}, "Fe": {"Vzz_1e21_V_per_m2": 6.35, "asymmetry": 0.62}, "C1": {"Vzz_1e21_V_per_m2": 3.07, "asymmetry": 0.34}, "C2": {"Vzz_1e21_V_per_m2": 2.82, "asymmetry": 0.52}, "C3": {"Vzz_1e21_V_per_m2": 2.98, "asymmetry": 0.55}, "C4": {"Vzz_1e21_V_per_m2": 2.76, "asymmetry": 0.15}, "C5": {"Vzz_1e21_V_per_m2": 2.7, "asymmetry": 0.25}, "C6": {"Vzz_1e21_V_per_m2": -6.88, "asymmetry": 0.03}, "C7": {"Vzz_1e21_V_per_m2": 2.93, "asymmetry": 0.11}, "C8": {"Vzz_1e21_V_per_m2": 3.67, "asymmetry": 0.12}, "C9": {"Vzz_1e21_V_per_m2": -6.57, "asymmetry": 0.21}, "C10": {"Vzz_1e21_V_per_m2": 4.18, "asymmetry": 0.22}, "C11": {"Vzz_1e21_V_per_m2": -6.97, "asymmetry": 0.01}, "C12": {"Vzz_1e21_V_per_m2": 0.68, "asymmetry": 0.42}, "C13": {"Vzz_1e21_V_per_m2": 2.81, "asymmetry": 0.45}, "C14": {"Vzz_1e21_V_per_m2": -6.51, "asymmetry": 0.2}, "C15": {"Vzz_1e21_V_per_m2": -2.93, "asymmetry": 0.23}, "C16": {"Vzz_1e21_V_per_m2": 2.46, "asymmetry": 0.44}, "O1": {"Vzz_1e21_V_per_m2": -1.35, "asymmetry": 0.3, "isotope": "17O", "quadrupole_coupling_size_MHz": 0.834, "highest_NQR_line_MHz": 0.246}, "O2": {"Vzz_1e21_V_per_m2": 1.82, "asymmetry": 0.36, "isotope": "17O", "quadrupole_coupling_size_MHz": 1.13, "highest_NQR_line_MHz": 0.331}, "O3": {"Vzz_1e21_V_per_m2": -15.1, "asymmetry": 0.08, "isotope": "17O", "quadrupole_coupling_size_MHz": 9.37, "highest_NQR_line_MHz": 2.81}, "O4": {"Vzz_1e21_V_per_m2": -2.12, "asymmetry": 0.17, "isotope": "17O", "quadrupole_coupling_size_MHz": 1.31, "highest_NQR_line_MHz": 0.392}, "O5": {"Vzz_1e21_V_per_m2": 1.9, "asymmetry": 0.75, "isotope": "17O", "quadrupole_coupling_size_MHz": 1.18, "highest_NQR_line_MHz": 0.324}, "S1": {"Vzz_1e21_V_per_m2": -20.9, "asymmetry": 0.88, "isotope": "33S", "quadrupole_coupling_size_MHz": 35.1, "highest_NQR_line_MHz": 19.7}, "S2": {"Vzz_1e21_V_per_m2": -22.2, "asymmetry": 0.81, "isotope": "33S", "quadrupole_coupling_size_MHz": 37.3, "highest_NQR_line_MHz": 20.6}}}, "structure": {"cell": {"a": 7.203, "b": 9.912, "c": 11.826, "alpha": 82.67, "beta": 75.53, "gamma": 84.56}, "sites": [["N", "2i", 0.0762, 0.397, 0.2373], ["H", "2i", 0.0267, 0.8766, 0.5694], ["H", "2i", 0.0697, 0.2873, 0.6869], ["H", "2i", 0.1339, 0.5892, 0.1535], ["H", "2i", 0.1893, 0.1656, 0.1706], ["H", "2i", 0.2108, 0.6777, 0.4939], ["H", "2i", 0.1949, 0.3642, 0.9251], ["H", "2i", 0.2519, 0.4224, 0.5052], ["H", "2i", 0.2953, 0.4812, 0.9915], ["H", "2i", 0.3175, 0.9776, 0.0766], ["H", "2i", 0.3432, 0.5208, 0.759], ["H", "2i", 0.4489, 0.4738, 0.1862], ["Fe", "2i", 0.1726, 0.9067, 0.7519], ["C", "2i", -0.0031, 0.8256, 0.6584], ["C", "2i", 0.0196, 0.6757, 0.6653], ["C", "2i", 0.0539, 0.5326, 0.2328], ["C", "2i", 0.0619, 0.3975, 0.678], ["C", "2i", 0.1187, 0.1046, 0.2499], ["C", "2i", 0.1275, 0.7746, 0.8713], ["C", "2i", 0.1396, 0.6139, 0.571], ["C", "2i", 0.1615, 0.473, 0.5777], ["C", "2i", 0.1621, 0.0284, 0.8509], ["C", "2i", 0.2119, 0.966, 0.2664], ["C", "2i", 0.2225, 0.0351, 0.6277], ["C", "2i", 0.3177, 0.9137, 0.1582], ["C", "2i", 0.3275, 0.4056, 0.929], ["C", "2i", 0.4041, 0.8255, 0.7034], ["C", "2i", 0.4161, 0.7893, 0.1526], ["C", "2i", 0.4382, 0.4624, 0.809], ["O", "2i", 0.1056, 0.6916, 0.9489], ["O", "2i", 0.1518, 0.1074, 0.9156], ["O", "2i", 0.2012, 0.9015, 0.3646], ["O", "2i", 0.2635, 0.1156, 0.5496], ["O", "2i", 0.4496, 0.2333, 0.3228], ["S", "2i", 0.4506, 0.6798, 0.2734], ["S", "2i", 0.4797, 0.2699, 0.9832]], "relaxed_in": "r²SCAN+rVV10", "starting_structure": "a measured one from the Crystallography Open Database"}, "ground_state": {"method": "r²SCAN+rVV10", "program": "dft", "energy_above_hull_meV_per_atom": 314, "magnetic_order": "none"}, "notes_on_the_results": {"notes": ["By Löwdin's projections, N's p orbital along the axis of Vzz holds 1.62 electrons, and the two across it 1.15 each on average. These counts move charge from anions to cations, so they compare only between sites with like neighbours, and to about 0.03 electron. In our tests such counts followed large changes of a gradient, but not always those of about 10%.", "Where the asymmetry is near 1, Vzz's sign and axis say little.", "The remaining notes are on the crystal's structure and ground state.", "Its volume ends 8% smaller than in the measured structure from which it began. The calculation leaves out thermal and zero-point expansion."]}, "run_times": {"this_property": ["r²SCAN+rVV10 single point with electric field gradients (72 atoms, 60 k-points): 43 s on 16 vCPUs (AMD EPYC).", "r²SCAN+rVV10 single point (72 atoms, 60 k-points): 1.7 min on 16 vCPUs (Intel Xeon).", "Together these used 38 vCPU-minutes."]}}